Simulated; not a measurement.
{"material": "amorphous Ga₀.₉Sr₀.₁O₁.₄₅ on 4H-SiC", "family": "amorphous insulators on GaN and silicon carbide", "design": {"channel": "4H-SiC", "host": "Ga", "guest": "Sr", "share": 0.1, "nitrogen": 0}, "what": "one periodic stack of amorphous Ga₀.₉Sr₀.₁O₁.₄₅ and 4H-SiC(0001), with two interfaces", "formula": "Ga42Sr5C120H24O80Si120", "method": "Quenched from the melt with the learned potential PET-MAD, and partly relaxed in r²SCAN with the channel's inner planes held. The barriers use this stack's line-up, HSE06 edges for the channel, and dielectric-dependent PBE0 edges for the vibrating glass. The channel is two mirrored halves, whose backs are capped with hydrogen and face each other across a gap.", "check_against_measurements": {"summary": "Barriers for holes were compared with 18 photoemission values from three groups, mostly of simple oxides on GaN. A change of insulator within one group's values was 0.63 eV off, against 1.03 eV for predicting no change, but among the metal oxides alone it was hardly better than predicting no change. Barriers for electrons failed the same check (1.6 eV off, no better than no change), and oxynitrides, the interface's own dipole and the other properties are unchecked.", "properties": {"barrier for holes": {"bar": "missed, with an error in a change of 0.63 eV, where 0.5 was allowed and predicting no change gives 1.03", "least_change_taken_as_resolved": "0.65 eV"}}, "failed": {"barrier for electrons": "an error in a change of 1.63 eV, against a bar of 0.50 and 1.60 for predicting no change"}}, "known_limit": "Against 12 measured cases on GaN and SiC, ten of this method's conduction edges were within about 0.8 eV, as often high as low. MgO's was about 3 eV too low, and that of an oxide of Al and Ti 1.5 eV too high. So a change in the barrier for electrons between insulators was no better than predicting none.", "caveats": ["By our own rule, a cell is partly crystallised if its cations' strongest Bragg peak is over half a perfect crystal's. Glassy ones have 0.15 to 0.4 of it, and some lie between.", "The hybrid's gaps of these glasses can miss those of real films by about 2 eV either way. Silica's is 9.9 eV against a measured 8.9 (Afanas'ev and Stesmans, 2000), and MgO's barriers on GaN are 2.3 eV for holes and 0.1 for electrons, against a measured 1.2 and 2.8 (Supardan and colleagues, 2019)."], "quench_ps": 14.4, "partly_crystallised": false, "strongest_bragg_peak_of_the_cations": 0.18, "barriers_ev": {"electrons": -1.143, "holes": 2.892}, "r2scan_gap_at_one_k_point_ev": 1.098, "largest_force_left_ev_angstrom": 0.073, "structure_from_learned_potential": {"lattice_angstrom": [[9.228, 5.328, 0.0], [-9.228, 5.328, 0.0], [0.0, 0.0, 47.403]], "sites_fractional": [["Si", 0.0003, 0.5027, 0.5777], ["Si", 0.1584, 0.833, 0.5802], ["Si", 0.9956, 0.996, 0.5805], ["Si", 0.1668, 0.3375, 0.5793], ["Si", 0.3339, 0.6733, 0.5776], ["Si", 0.3336, 0.1702, 0.5796], ["Si", 0.4961, 0.5015, 0.5783], ["Si", 0.6631, 0.8344, 0.5799], ["Si", 0.5015, 0.0033, 0.5784], ["Si", 0.6679, 0.3362, 0.5761], ["Si", 0.8294, 0.6647, 0.5786], ["Si", 0.8333, 0.1698, 0.5781], ["C", 0.1664, 0.6714, 0.5651], ["C", 0.331, 0.0009, 0.5666], ["C", 0.1641, 0.1669, 0.5669], ["C", 0.3314, 0.5031, 0.5649], ["C", 0.5004, 0.8375, 0.5646], ["C", 0.4985, 0.3357, 0.5647], ["C", 0.6634, 0.6676, 0.5657], ["C", 0.8321, 0.0004, 0.5661], ["C", 0.6664, 0.1681, 0.5642], ["C", 0.8335, 0.5019, 0.5641], ["C", 0.9957, 0.833, 0.565], ["C", 0.0009, 0.335, 0.5649], ["Si", 0.1667, 0.668, 0.5254], ["Si", 0.3325, 0.9998, 0.526], ["Si", 0.1658, 0.1663, 0.5261], ["Si", 0.3328, 0.5004, 0.5252], ["Si", 0.5003, 0.8342, 0.5251], ["Si", 0.4994, 0.3337, 0.525], ["Si", 0.6661, 0.667, 0.5256], ["Si", 0.8332, 0.9996, 0.5258], ["Si", 0.6666, 0.1665, 0.5248], ["Si", 0.8336, 0.5007, 0.5248], ["Si", 0.9993, 0.8334, 0.5255], ["Si", 0.0004, 0.3334, 0.5252], ["C", 0.1667, 0.5, 0.5118], ["C", 0.3333, 0.8333, 0.5118], ["C", 0.1667, 1.0, 0.5118], ["C", 0.3333, 0.3333, 0.5118], ["C", 0.5, 0.6667, 0.5118], ["C", 0.5, 0.1667, 0.5118], ["C", 0.6667, 0.5, 0.5118], ["C", 0.8333, 0.8333, 0.5118], ["C", 0.6667, 1.0, 0.5118], ["C", 0.8333, 0.3333, 0.5118], ["C", 0.0, 0.6667, 0.5118], ["C", 0.0, 0.1667, 0.5118], ["Si", 0.1667, 0.5, 0.4719], ["Si", 0.3333, 0.8333, 0.4719], ["Si", 0.1667, 1.0, 0.4719], ["Si", 0.3333, 0.3333, 0.4719], ["Si", 0.5, 0.6667, 0.4719], ["Si", 0.5, 0.1667, 0.4719], ["Si", 0.6667, 0.5, 0.4719], ["Si", 0.8333, 0.8333, 0.4719], ["Si", 0.6667, 1.0, 0.4719], ["Si", 0.8333, 0.3333, 0.4719], ["Si", 0.0, 0.6667, 0.4719], ["Si", 0.0, 0.1667, 0.4719], ["C", 0.1667, 0.6667, 0.4586], ["C", 0.3333, 0.0, 0.4586], ["C", 0.1667, 0.1667, 0.4586], ["C", 0.3333, 0.5, 0.4586], ["C", 0.5, 0.8333, 0.4586], ["C", 0.5, 0.3333, 0.4586], ["C", 0.6667, 0.6667, 0.4586], ["C", 0.8333, 0.0, 0.4586], ["C", 0.6667, 0.1667, 0.4586], ["C", 0.8333, 0.5, 0.4586], ["C", 0.0, 0.8333, 0.4586], ["C", 0.0, 0.3333, 0.4586], ["Si", 0.1667, 0.6667, 0.4188], ["Si", 0.3333, 0.0, 0.4188], ["Si", 0.1667, 0.1667, 0.4188], ["Si", 0.3333, 0.5, 0.4188], ["Si", 0.5, 0.8333, 0.4188], ["Si", 0.5, 0.3333, 0.4188], ["Si", 0.6667, 0.6667, 0.4188], ["Si", 0.8333, 0.0, 0.4188], ["Si", 0.6667, 0.1667, 0.4188], ["Si", 0.8333, 0.5, 0.4188], ["Si", 0.0, 0.8333, 0.4188], ["Si", 0.0, 0.3333, 0.4188], ["C", 1.0, 0.5, 0.4056], ["C", 0.1667, 0.8333, 0.4056], ["C", 0.0, 0.0, 0.4056], ["C", 0.1667, 0.3333, 0.4056], ["C", 0.3333, 0.6667, 0.4056], ["C", 0.3333, 0.1667, 0.4056], ["C", 0.5, 0.5, 0.4056], ["C", 0.6667, 0.8333, 0.4056], ["C", 0.5, 1.0, 0.4056], ["C", 0.6667, 0.3333, 0.4056], ["C", 0.8333, 0.6667, 0.4056], ["C", 0.8333, 0.1667, 0.4056], ["Si", 1.0, 0.5, 0.3656], ["Si", 0.1667, 0.8333, 0.3656], ["Si", 0.0, 0.0, 0.3656], ["Si", 0.1667, 0.3333, 0.3656], ["Si", 0.3333, 0.6667, 0.3656], ["Si", 0.3333, 0.1667, 0.3656], ["Si", 0.5, 0.5, 0.3656], ["Si", 0.6667, 0.8333, 0.3656], ["Si", 0.5, 1.0, 0.3656], ["Si", 0.6667, 0.3333, 0.3656], ["Si", 0.8333, 0.6667, 0.3656], ["Si", 0.8333, 0.1667, 0.3656], ["C", 0.1667, 0.6667, 0.3523], ["C", 0.3333, 0.0, 0.3523], ["C", 0.1667, 0.1667, 0.3523], ["C", 0.3333, 0.5, 0.3523], ["C", 0.5, 0.8333, 0.3523], ["C", 0.5, 0.3333, 0.3523], ["C", 0.6667, 0.6667, 0.3523], ["C", 0.8333, 0.0, 0.3523], ["C", 0.6667, 0.1667, 0.3523], ["C", 0.8333, 0.5, 0.3523], ["C", 0.0, 0.8333, 0.3523], ["C", 0.0, 0.3333, 0.3523], ["H", 0.1667, 0.6667, 0.3298], ["H", 0.3333, 0.0, 0.3298], ["H", 0.1667, 0.1667, 0.3298], ["H", 0.3333, 0.5, 0.3298], ["H", 0.5, 0.8333, 0.3298], ["H", 0.5, 0.3333, 0.3298], ["H", 0.6667, 0.6667, 0.3298], ["H", 0.8333, 0.0, 0.3298], ["H", 0.6667, 0.1667, 0.3298], ["H", 0.8333, 0.5, 0.3298], ["H", 0.0, 0.8333, 0.3298], ["H", 0.0, 0.3333, 0.3298], ["Si", 0.9988, 0.4996, 0.9994], ["Si", 0.1672, 0.8357, 0.0029], ["Si", 0.0015, 0.0023, 0.0005], ["Si", 0.1745, 0.3362, 0.9979], ["Si", 0.3363, 0.6676, 0.9989], ["Si", 0.3364, 0.1671, 0.0008], ["Si", 0.5053, 0.4985, 0.9978], ["Si", 0.6686, 0.8379, 0.9987], ["Si", 0.4991, 0.9982, 0.0014], ["Si", 0.6658, 0.3298, 0.0022], ["Si", 0.8399, 0.6699, 0.9991], ["Si", 0.8326, 0.1683, 0.9993], ["C", 0.1662, 0.6652, 0.0128], ["C", 0.3349, 0.0008, 0.0144], ["C", 0.1696, 0.1685, 0.013], ["C", 0.339, 0.5016, 0.0121], ["C", 0.5017, 0.8332, 0.0134], ["C", 0.5012, 0.3338, 0.0138], ["C", 0.6703, 0.6694, 0.0111], ["C", 0.8339, 0.0029, 0.0129], ["C", 0.6671, 0.1645, 0.0143], ["C", 0.8339, 0.5002, 0.0133], ["C", 0.0002, 0.835, 0.0144], ["C", 0.0028, 0.3342, 0.0114], ["Si", 0.1663, 0.6656, 0.053], ["Si", 0.3337, 0.0004, 0.0538], ["Si", 0.1672, 0.1674, 0.0528], ["Si", 0.3346, 0.5002, 0.0523], ["Si", 0.5004, 0.8329, 0.053], ["Si", 0.4998, 0.3338, 0.0533], ["Si", 0.667, 0.6672, 0.0521], ["Si", 0.8329, 0.0006, 0.0528], ["Si", 0.6669, 0.1659, 0.0536], ["Si", 0.8337, 0.5004, 0.0531], ["Si", 0.9994, 0.8335, 0.0536], ["Si", 0.0007, 0.3335, 0.0523], ["C", 0.1667, 0.5, 0.0663], ["C", 0.3333, 0.8333, 0.0663], ["C", 0.1667, 1.0, 0.0663], ["C", 0.3333, 0.3333, 0.0663], ["C", 0.5, 0.6667, 0.0663], ["C", 0.5, 0.1667, 0.0663], ["C", 0.6667, 0.5, 0.0663], ["C", 0.8333, 0.8333, 0.0663], ["C", 0.6667, 1.0, 0.0663], ["C", 0.8333, 0.3333, 0.0663], ["C", 0.0, 0.6667, 0.0663], ["C", 0.0, 0.1667, 0.0663], ["Si", 0.1667, 0.5, 0.1062], ["Si", 0.3333, 0.8333, 0.1062], ["Si", 0.1667, 1.0, 0.1062], ["Si", 0.3333, 0.3333, 0.1062], ["Si", 0.5, 0.6667, 0.1062], ["Si", 0.5, 0.1667, 0.1062], ["Si", 0.6667, 0.5, 0.1062], ["Si", 0.8333, 0.8333, 0.1062], ["Si", 0.6667, 1.0, 0.1062], ["Si", 0.8333, 0.3333, 0.1062], ["Si", 0.0, 0.6667, 0.1062], ["Si", 0.0, 0.1667, 0.1062], ["C", 0.1667, 0.6667, 0.1195], ["C", 0.3333, 0.0, 0.1195], ["C", 0.1667, 0.1667, 0.1195], ["C", 0.3333, 0.5, 0.1195], ["C", 0.5, 0.8333, 0.1195], ["C", 0.5, 0.3333, 0.1195], ["C", 0.6667, 0.6667, 0.1195], ["C", 0.8333, 0.0, 0.1195], ["C", 0.6667, 0.1667, 0.1195], ["C", 0.8333, 0.5, 0.1195], ["C", 0.0, 0.8333, 0.1195], ["C", 0.0, 0.3333, 0.1195], ["Si", 0.1667, 0.6667, 0.1594], ["Si", 0.3333, 0.0, 0.1594], ["Si", 0.1667, 0.1667, 0.1594], ["Si", 0.3333, 0.5, 0.1594], ["Si", 0.5, 0.8333, 0.1594], ["Si", 0.5, 0.3333, 0.1594], ["Si", 0.6667, 0.6667, 0.1594], ["Si", 0.8333, 0.0, 0.1594], ["Si", 0.6667, 0.1667, 0.1594], ["Si", 0.8333, 0.5, 0.1594], ["Si", 0.0, 0.8333, 0.1594], ["Si", 0.0, 0.3333, 0.1594], ["C", 1.0, 0.5, 0.1725], ["C", 0.1667, 0.8333, 0.1725], ["C", 0.0, 0.0, 0.1725], ["C", 0.1667, 0.3333, 0.1725], ["C", 0.3333, 0.6667, 0.1725], ["C", 0.3333, 0.1667, 0.1725], ["C", 0.5, 0.5, 0.1725], ["C", 0.6667, 0.8333, 0.1725], ["C", 0.5, 1.0, 0.1725], ["C", 0.6667, 0.3333, 0.1725], ["C", 0.8333, 0.6667, 0.1725], ["C", 0.8333, 0.1667, 0.1725], ["Si", 1.0, 0.5, 0.2125], ["Si", 0.1667, 0.8333, 0.2125], ["Si", 0.0, 0.0, 0.2125], ["Si", 0.1667, 0.3333, 0.2125], ["Si", 0.3333, 0.6667, 0.2125], ["Si", 0.3333, 0.1667, 0.2125], ["Si", 0.5, 0.5, 0.2125], ["Si", 0.6667, 0.8333, 0.2125], ["Si", 0.5, 1.0, 0.2125], ["Si", 0.6667, 0.3333, 0.2125], ["Si", 0.8333, 0.6667, 0.2125], ["Si", 0.8333, 0.1667, 0.2125], ["C", 0.1667, 0.6667, 0.2258], ["C", 0.3333, 0.0, 0.2258], ["C", 0.1667, 0.1667, 0.2258], ["C", 0.3333, 0.5, 0.2258], ["C", 0.5, 0.8333, 0.2258], ["C", 0.5, 0.3333, 0.2258], ["C", 0.6667, 0.6667, 0.2258], ["C", 0.8333, 0.0, 0.2258], ["C", 0.6667, 0.1667, 0.2258], ["C", 0.8333, 0.5, 0.2258], ["C", 0.0, 0.8333, 0.2258], ["C", 0.0, 0.3333, 0.2258], ["H", 0.1667, 0.6667, 0.2483], ["H", 0.3333, 0.0, 0.2483], ["H", 0.1667, 0.1667, 0.2483], ["H", 0.3333, 0.5, 0.2483], ["H", 0.5, 0.8333, 0.2483], ["H", 0.5, 0.3333, 0.2483], ["H", 0.6667, 0.6667, 0.2483], ["H", 0.8333, 0.0, 0.2483], ["H", 0.6667, 0.1667, 0.2483], ["H", 0.8333, 0.5, 0.2483], ["H", 0.0, 0.8333, 0.2483], ["H", 0.0, 0.3333, 0.2483], ["O", 0.0072, 0.5056, 0.611], ["O", 0.1674, 0.5199, 0.6608], ["O", 0.3432, 0.068, 0.703], ["O", 0.4437, 0.4074, 0.7368], ["O", 0.9536, 0.676, 0.9082], ["Ga", 0.8019, 0.3697, 0.7357], ["O", 0.5481, 0.2048, 0.6558], ["O", 0.4499, 0.6313, 0.6613], ["O", 0.5781, 0.4485, 0.6637], ["O", 0.9306, 0.3873, 0.9078], ["O", 0.4896, 0.9918, 0.9665], ["Ga", 0.3716, 0.1695, 0.8906], ["O", 0.137, 0.8328, 0.6144], ["O", 0.3181, 0.9431, 0.8761], ["Ga", 0.9813, 0.6661, 0.7029], ["O", 0.9437, 0.8048, 0.7226], ["Ga", 0.5136, 0.3396, 0.6305], ["Ga", 0.3025, 0.6768, 0.6815], ["Ga", 0.7066, 0.902, 0.7853], ["O", 0.5701, 0.9663, 0.8537], ["Ga", 0.6212, 0.635, 0.6686], ["O", 0.6916, 0.0368, 0.6594], ["O", 0.618, 0.0162, 0.7945], ["O", 0.0775, 0.2124, 0.9145], ["O", 0.6653, 0.3274, 0.8042], ["O", 0.2208, 0.1311, 0.8648], ["O", 0.8641, 0.6782, 0.9648], ["O", 0.8528, 0.0513, 0.7092], ["Ga", 0.2563, 0.3737, 0.9279], ["Ga", 0.152, 0.5548, 0.7391], ["O", 0.1257, 0.3602, 0.7393], ["O", 0.4632, 0.1134, 0.9202], ["Ga", 0.1359, 0.8302, 0.8939], ["Ga", 0.0055, 0.9218, 0.7555], ["O", 0.2018, 0.742, 0.7098], ["Sr", 0.0005, 0.1742, 0.6489], ["Ga", 0.0016, 0.5258, 0.6478], ["O", 0.3518, 0.1629, 0.9662], ["O", 0.7691, 0.523, 0.7019], ["Ga", 0.2447, 0.9835, 0.8421], ["O", 0.9792, 0.508, 0.722], ["O", 0.4775, 0.486, 0.6133], ["O", 0.39, 0.3167, 0.9155], ["Ga", 0.466, 0.97, 0.8209], ["Ga", 0.2017, 0.8069, 0.7823], ["O", 0.6586, 0.3113, 0.9678], ["O", 0.3262, 0.9611, 0.7597], ["O", 0.8858, 0.0011, 0.7666], ["O", 0.3368, 0.6025, 0.718], ["Ga", 0.0275, 0.6803, 0.9458], ["Ga", 0.6383, 0.5254, 0.7283], ["Ga", 0.9549, 0.8052, 0.6347], ["Ga", 0.0211, 0.0149, 0.8735], ["Ga", 0.201, 0.1136, 0.702], ["O", 0.7979, 0.4924, 0.856], ["Ga", 0.8866, 0.8974, 0.6949], ["O", 0.9816, 0.4992, 0.9637], ["O", 0.8119, 0.1713, 0.9642], ["O", 0.8455, 0.2499, 0.7596], ["Ga", 0.8114, 0.3337, 0.9424], ["O", 0.2666, 0.8314, 0.82], ["O", 0.6515, 0.8316, 0.6142], ["Ga", 0.6754, 0.3036, 0.8424], ["O", 0.3375, 0.6717, 0.9654], ["O", 0.1674, 0.8451, 0.9683], ["O", 0.8323, 0.1786, 0.6124], ["Ga", 0.6805, 0.0593, 0.6973], ["O", 0.5274, 0.9155, 0.7197], ["O", 0.5112, 0.8691, 0.9154], ["O", 0.6861, 0.2293, 0.7092], ["O", 0.665, 0.3329, 0.6106], ["Ga", 0.3486, 0.9249, 0.7227], ["Ga", 0.7533, 0.2235, 0.7935], ["Ga", 0.5278, 0.7464, 0.731], ["O", 0.6701, 0.8523, 0.9638], ["O", 0.4018, 0.8497, 0.6641], ["Ga", 0.3204, 0.9903, 0.9455], ["O", 0.919, 0.1122, 0.8657], ["Ga", 0.8401, 0.4887, 0.8927], ["O", 0.0351, 0.8296, 0.7848], ["O", 0.5164, 0.01, 0.6135], ["O", 0.0629, 0.9972, 0.6755], ["Ga", 0.5315, 0.866, 0.6364], ["O", 0.5218, 0.4843, 0.9635], ["O", 0.7694, 0.8893, 0.8216], ["O", 0.2329, 0.2872, 0.6875], ["O", 0.7085, 0.4235, 0.9222], ["O", 0.2087, 0.7594, 0.9233], ["O", 0.9925, 0.9982, 0.9669], ["Ga", 0.529, 0.0252, 0.8898], ["Sr", 0.3021, 0.9949, 0.6501], ["Ga", 0.968, 0.1682, 0.7421], ["O", 0.6968, 0.4367, 0.7547], ["Ga", 0.7604, 0.0346, 0.8413], ["O", 0.0456, 0.8599, 0.8575], ["Ga", 0.2927, 0.4026, 0.7181], ["O", 0.1759, 0.633, 0.7729], ["O", 0.3475, 0.1841, 0.6143], ["Ga", 0.3161, 0.5199, 0.6324], ["Sr", 0.7015, 0.6879, 0.9288], ["O", 0.5839, 0.7406, 0.7665], ["O", 0.9897, 0.9826, 0.6154], ["O", 0.1198, 0.1018, 0.7383], ["O", 0.8384, 0.3559, 0.6592], ["Ga", 0.5203, 0.3218, 0.9429], ["Ga", 0.6934, 0.1906, 0.6344], ["O", 0.5553, 0.2115, 0.8723], ["Ga", 0.9149, 0.2087, 0.8985], ["O", 0.8029, 0.791, 0.6627], ["Ga", 0.3454, 0.7013, 0.9273], ["O", 0.7247, 0.1199, 0.9127], ["O", 0.3486, 0.683, 0.6122], ["Sr", 0.8576, 0.6988, 0.8222], ["O", 0.3308, 0.5451, 0.9107], ["O", 0.6378, 0.6868, 0.7098], ["O", 0.4036, 0.1073, 0.8201], ["O", 0.1857, 0.3365, 0.9641], ["O", 0.8023, 0.2232, 0.8316], ["O", 0.9012, 0.9203, 0.9048], ["Ga", 0.0373, 0.0355, 0.9311], ["O", 0.824, 0.6574, 0.6127], ["Ga", 0.6839, 0.3559, 0.6788], ["Ga", 0.6413, 0.9907, 0.9441], ["Sr", 0.4486, 0.2305, 0.7714], ["O", 0.1771, 0.9908, 0.9191], ["O", 0.007, 0.6912, 0.6636], ["O", 0.1768, 0.3509, 0.6143]]}, "structure_after_r2scan": {"lattice_angstrom": [[9.228, 5.328, 0.0], [-9.228, 5.328, 0.0], [0.0, 0.0, 47.403]], "sites_fractional": [["Si", 0.9999, 0.5009, 0.5774], ["Si", 0.1578, 0.831, 0.5796], ["Si", 0.9954, 0.9947, 0.5799], ["Si", 0.1661, 0.3354, 0.5786], ["Si", 0.3335, 0.6709, 0.5773], ["Si", 0.333, 0.1682, 0.5792], ["Si", 0.4961, 0.4996, 0.5778], ["Si", 0.663, 0.8324, 0.5793], ["Si", 0.5008, 0.0012, 0.5778], ["Si", 0.6676, 0.3344, 0.5758], ["Si", 0.8288, 0.6628, 0.5781], ["Si", 0.833, 0.1682, 0.5775], ["C", 0.1662, 0.6696, 0.5651], ["C", 0.3305, 0.9991, 0.5666], ["C", 0.164, 0.1654, 0.5667], ["C", 0.3313, 0.5015, 0.5648], ["C", 0.4998, 0.8355, 0.5645], ["C", 0.4985, 0.334, 0.5646], ["C", 0.6632, 0.6659, 0.5655], ["C", 0.8318, 0.9991, 0.5659], ["C", 0.6659, 0.1666, 0.5641], ["C", 0.8331, 0.5002, 0.564], ["C", 0.9953, 0.8315, 0.5648], ["C", 0.0002, 0.3335, 0.5647], ["Si", 0.1667, 0.6677, 0.5253], ["Si", 0.3324, 0.9994, 0.5258], ["Si", 0.1657, 0.166, 0.5259], ["Si", 0.3328, 0.5001, 0.525], ["Si", 0.5002, 0.8339, 0.525], ["Si", 0.4994, 0.3334, 0.5249], ["Si", 0.666, 0.6667, 0.5254], ["Si", 0.8331, 0.9994, 0.5256], ["Si", 0.6665, 0.1663, 0.5247], ["Si", 0.8336, 0.5004, 0.5247], ["Si", 0.9991, 0.833, 0.5253], ["Si", 0.0003, 0.3332, 0.5251], ["C", 0.1667, 0.5, 0.5118], ["C", 0.3333, 0.8333, 0.5118], ["C", 0.1667, 1.0, 0.5118], ["C", 0.3333, 0.3333, 0.5118], ["C", 0.5, 0.6667, 0.5118], ["C", 0.5, 0.1667, 0.5118], ["C", 0.6667, 0.5, 0.5118], ["C", 0.8333, 0.8333, 0.5118], ["C", 0.6667, 1.0, 0.5118], ["C", 0.8333, 0.3333, 0.5118], ["C", 0.0, 0.6667, 0.5118], ["C", 0.0, 0.1667, 0.5118], ["Si", 0.1667, 0.5, 0.4719], ["Si", 0.3333, 0.8333, 0.4719], ["Si", 0.1667, 1.0, 0.4719], ["Si", 0.3333, 0.3333, 0.4719], ["Si", 0.5, 0.6667, 0.4719], ["Si", 0.5, 0.1667, 0.4719], ["Si", 0.6667, 0.5, 0.4719], ["Si", 0.8333, 0.8333, 0.4719], ["Si", 0.6667, 1.0, 0.4719], ["Si", 0.8333, 0.3333, 0.4719], ["Si", 0.0, 0.6667, 0.4719], ["Si", 0.0, 0.1667, 0.4719], ["C", 0.1667, 0.6667, 0.4586], ["C", 0.3333, 0.0, 0.4586], ["C", 0.1667, 0.1667, 0.4586], ["C", 0.3333, 0.5, 0.4586], ["C", 0.5, 0.8333, 0.4586], ["C", 0.5, 0.3333, 0.4586], ["C", 0.6667, 0.6667, 0.4586], ["C", 0.8333, 0.0, 0.4586], ["C", 0.6667, 0.1667, 0.4586], ["C", 0.8333, 0.5, 0.4586], ["C", 0.0, 0.8333, 0.4586], ["C", 0.0, 0.3333, 0.4586], ["Si", 0.1667, 0.6667, 0.4188], ["Si", 0.3333, 0.0, 0.4188], ["Si", 0.1667, 0.1667, 0.4188], ["Si", 0.3333, 0.5, 0.4188], ["Si", 0.5, 0.8333, 0.4188], ["Si", 0.5, 0.3333, 0.4188], ["Si", 0.6667, 0.6667, 0.4188], ["Si", 0.8333, 0.0, 0.4188], ["Si", 0.6667, 0.1667, 0.4188], ["Si", 0.8333, 0.5, 0.4188], ["Si", 0.0, 0.8333, 0.4188], ["Si", 0.0, 0.3333, 0.4188], ["C", 1.0, 0.5, 0.4056], ["C", 0.1667, 0.8333, 0.4056], ["C", 0.0, 0.0, 0.4056], ["C", 0.1667, 0.3333, 0.4056], ["C", 0.3333, 0.6667, 0.4056], ["C", 0.3333, 0.1667, 0.4056], ["C", 0.5, 0.5, 0.4056], ["C", 0.6667, 0.8333, 0.4056], ["C", 0.5, 1.0, 0.4056], ["C", 0.6667, 0.3333, 0.4056], ["C", 0.8333, 0.6667, 0.4056], ["C", 0.8333, 0.1667, 0.4056], ["Si", 1.0, 0.5, 0.3656], ["Si", 0.1667, 0.8333, 0.3656], ["Si", 0.0, 0.0, 0.3656], ["Si", 0.1667, 0.3333, 0.3656], ["Si", 0.3333, 0.6667, 0.3656], ["Si", 0.3333, 0.1667, 0.3656], ["Si", 0.5, 0.5, 0.3656], ["Si", 0.6667, 0.8333, 0.3656], ["Si", 0.5, 1.0, 0.3656], ["Si", 0.6667, 0.3333, 0.3656], ["Si", 0.8333, 0.6667, 0.3656], ["Si", 0.8333, 0.1667, 0.3656], ["C", 0.1667, 0.6667, 0.3523], ["C", 0.3333, 0.0, 0.3523], ["C", 0.1667, 0.1667, 0.3523], ["C", 0.3333, 0.5, 0.3523], ["C", 0.5, 0.8333, 0.3523], ["C", 0.5, 0.3333, 0.3523], ["C", 0.6667, 0.6667, 0.3523], ["C", 0.8333, 0.0, 0.3523], ["C", 0.6667, 0.1667, 0.3523], ["C", 0.8333, 0.5, 0.3523], ["C", 0.0, 0.8333, 0.3523], ["C", 0.0, 0.3333, 0.3523], ["H", 0.1667, 0.6667, 0.3298], ["H", 0.3333, 0.0, 0.3298], ["H", 0.1667, 0.1667, 0.3298], ["H", 0.3333, 0.5, 0.3298], ["H", 0.5, 0.8333, 0.3298], ["H", 0.5, 0.3333, 0.3298], ["H", 0.6667, 0.6667, 0.3298], ["H", 0.8333, 0.0, 0.3298], ["H", 0.6667, 0.1667, 0.3298], ["H", 0.8333, 0.5, 0.3298], ["H", 0.0, 0.8333, 0.3298], ["H", 0.0, 0.3333, 0.3298], ["Si", 0.9986, 0.4982, 0.9998], ["Si", 0.1677, 0.8343, 0.0023], ["Si", 0.0009, 0.0005, 0.0004], ["Si", 0.1734, 0.3341, 0.998], ["Si", 0.3354, 0.6657, 0.9991], ["Si", 0.3361, 0.1663, 0.0009], ["Si", 0.5048, 0.4989, 0.9984], ["Si", 0.6684, 0.8364, 0.9988], ["Si", 0.4994, 0.9972, 0.0013], ["Si", 0.6654, 0.3292, 0.0027], ["Si", 0.8401, 0.6686, 0.9993], ["Si", 0.8318, 0.1669, 0.999], ["C", 0.1661, 0.6644, 0.0127], ["C", 0.3348, 0.9997, 0.0141], ["C", 0.169, 0.1669, 0.0129], ["C", 0.3378, 0.5002, 0.0122], ["C", 0.5012, 0.832, 0.0132], ["C", 0.5007, 0.3333, 0.0139], ["C", 0.6706, 0.6688, 0.0111], ["C", 0.8339, 0.0018, 0.0126], ["C", 0.667, 0.1637, 0.0142], ["C", 0.8337, 0.4991, 0.0134], ["C", 0.0012, 0.8341, 0.014], ["C", 0.0024, 0.3328, 0.0112], ["Si", 0.1662, 0.6656, 0.053], ["Si", 0.3336, 0.0001, 0.0537], ["Si", 0.1672, 0.167, 0.0529], ["Si", 0.3344, 0.4998, 0.0524], ["Si", 0.5004, 0.8328, 0.053], ["Si", 0.4995, 0.3335, 0.0534], ["Si", 0.6672, 0.6672, 0.0523], ["Si", 0.833, 0.0005, 0.0528], ["Si", 0.6668, 0.1655, 0.0536], ["Si", 0.8337, 0.5003, 0.0533], ["Si", 0.9997, 0.8333, 0.0534], ["Si", 0.0005, 0.333, 0.0523], ["C", 0.1667, 0.5, 0.0663], ["C", 0.3333, 0.8333, 0.0663], ["C", 0.1667, 1.0, 0.0663], ["C", 0.3333, 0.3333, 0.0663], ["C", 0.5, 0.6667, 0.0663], ["C", 0.5, 0.1667, 0.0663], ["C", 0.6667, 0.5, 0.0663], ["C", 0.8333, 0.8333, 0.0663], ["C", 0.6667, 1.0, 0.0663], ["C", 0.8333, 0.3333, 0.0663], ["C", 0.0, 0.6667, 0.0663], ["C", 0.0, 0.1667, 0.0663], ["Si", 0.1667, 0.5, 0.1062], ["Si", 0.3333, 0.8333, 0.1062], ["Si", 0.1667, 1.0, 0.1062], ["Si", 0.3333, 0.3333, 0.1062], ["Si", 0.5, 0.6667, 0.1062], ["Si", 0.5, 0.1667, 0.1062], ["Si", 0.6667, 0.5, 0.1062], ["Si", 0.8333, 0.8333, 0.1062], ["Si", 0.6667, 1.0, 0.1062], ["Si", 0.8333, 0.3333, 0.1062], ["Si", 0.0, 0.6667, 0.1062], ["Si", 0.0, 0.1667, 0.1062], ["C", 0.1667, 0.6667, 0.1195], ["C", 0.3333, 0.0, 0.1195], ["C", 0.1667, 0.1667, 0.1195], ["C", 0.3333, 0.5, 0.1195], ["C", 0.5, 0.8333, 0.1195], ["C", 0.5, 0.3333, 0.1195], ["C", 0.6667, 0.6667, 0.1195], ["C", 0.8333, 0.0, 0.1195], ["C", 0.6667, 0.1667, 0.1195], ["C", 0.8333, 0.5, 0.1195], ["C", 0.0, 0.8333, 0.1195], ["C", 0.0, 0.3333, 0.1195], ["Si", 0.1667, 0.6667, 0.1594], ["Si", 0.3333, 0.0, 0.1594], ["Si", 0.1667, 0.1667, 0.1594], ["Si", 0.3333, 0.5, 0.1594], ["Si", 0.5, 0.8333, 0.1594], ["Si", 0.5, 0.3333, 0.1594], ["Si", 0.6667, 0.6667, 0.1594], ["Si", 0.8333, 0.0, 0.1594], ["Si", 0.6667, 0.1667, 0.1594], ["Si", 0.8333, 0.5, 0.1594], ["Si", 0.0, 0.8333, 0.1594], ["Si", 0.0, 0.3333, 0.1594], ["C", 1.0, 0.5, 0.1725], ["C", 0.1667, 0.8333, 0.1725], ["C", 0.0, 0.0, 0.1725], ["C", 0.1667, 0.3333, 0.1725], ["C", 0.3333, 0.6667, 0.1725], ["C", 0.3333, 0.1667, 0.1725], ["C", 0.5, 0.5, 0.1725], ["C", 0.6667, 0.8333, 0.1725], ["C", 0.5, 1.0, 0.1725], ["C", 0.6667, 0.3333, 0.1725], ["C", 0.8333, 0.6667, 0.1725], ["C", 0.8333, 0.1667, 0.1725], ["Si", 1.0, 0.5, 0.2125], ["Si", 0.1667, 0.8333, 0.2125], ["Si", 0.0, 0.0, 0.2125], ["Si", 0.1667, 0.3333, 0.2125], ["Si", 0.3333, 0.6667, 0.2125], ["Si", 0.3333, 0.1667, 0.2125], ["Si", 0.5, 0.5, 0.2125], ["Si", 0.6667, 0.8333, 0.2125], ["Si", 0.5, 1.0, 0.2125], ["Si", 0.6667, 0.3333, 0.2125], ["Si", 0.8333, 0.6667, 0.2125], ["Si", 0.8333, 0.1667, 0.2125], ["C", 0.1667, 0.6667, 0.2258], ["C", 0.3333, 0.0, 0.2258], ["C", 0.1667, 0.1667, 0.2258], ["C", 0.3333, 0.5, 0.2258], ["C", 0.5, 0.8333, 0.2258], ["C", 0.5, 0.3333, 0.2258], ["C", 0.6667, 0.6667, 0.2258], ["C", 0.8333, 0.0, 0.2258], ["C", 0.6667, 0.1667, 0.2258], ["C", 0.8333, 0.5, 0.2258], ["C", 0.0, 0.8333, 0.2258], ["C", 0.0, 0.3333, 0.2258], ["H", 0.1667, 0.6667, 0.2483], ["H", 0.3333, 0.0, 0.2483], ["H", 0.1667, 0.1667, 0.2483], ["H", 0.3333, 0.5, 0.2483], ["H", 0.5, 0.8333, 0.2483], ["H", 0.5, 0.3333, 0.2483], ["H", 0.6667, 0.6667, 0.2483], ["H", 0.8333, 0.0, 0.2483], ["H", 0.6667, 0.1667, 0.2483], ["H", 0.8333, 0.5, 0.2483], ["H", 0.0, 0.8333, 0.2483], ["H", 0.0, 0.3333, 0.2483], ["O", 0.0063, 0.5024, 0.6108], ["O", 0.1661, 0.5129, 0.6603], ["O", 0.3415, 0.0565, 0.7024], ["O", 0.4407, 0.396, 0.7368], ["O", 0.945, 0.6694, 0.9077], ["Ga", 0.8007, 0.3594, 0.7354], ["O", 0.5474, 0.1979, 0.6556], ["O", 0.4467, 0.6192, 0.6614], ["O", 0.5811, 0.444, 0.663], ["O", 0.9193, 0.3709, 0.9084], ["O", 0.4902, 0.9917, 0.9662], ["Ga", 0.3877, 0.1756, 0.8906], ["O", 0.1355, 0.8292, 0.6141], ["O", 0.3141, 0.9152, 0.8752], ["Ga", 0.9787, 0.6568, 0.7024], ["O", 0.9443, 0.7976, 0.7219], ["Ga", 0.5127, 0.335, 0.63], ["Ga", 0.3047, 0.6679, 0.6806], ["Ga", 0.7073, 0.8939, 0.7851], ["O", 0.5713, 0.9544, 0.853], ["Ga", 0.6206, 0.6286, 0.6683], ["O", 0.6921, 0.0308, 0.6588], ["O", 0.6162, 0.0059, 0.7932], ["O", 0.079, 0.2029, 0.9141], ["O", 0.6657, 0.3163, 0.8041], ["O", 0.233, 0.1249, 0.8657], ["O", 0.8642, 0.6747, 0.9647], ["O", 0.8521, 0.0425, 0.7088], ["Ga", 0.254, 0.3642, 0.9282], ["Ga", 0.1523, 0.5486, 0.738], ["O", 0.1205, 0.3506, 0.7379], ["O", 0.4584, 0.0958, 0.9183], ["Ga", 0.1353, 0.8172, 0.8942], ["Ga", 0.0057, 0.913, 0.755], ["O", 0.202, 0.7319, 0.7094], ["Sr", 0.9991, 0.17, 0.6475], ["Ga", 0.0018, 0.5203, 0.6474], ["O", 0.3538, 0.1642, 0.966], ["O", 0.7667, 0.513, 0.702], ["Ga", 0.2497, 0.9719, 0.8429], ["O", 0.977, 0.5012, 0.7222], ["O", 0.4765, 0.482, 0.613], ["O", 0.3936, 0.312, 0.916], ["Ga", 0.4673, 0.9575, 0.8203], ["Ga", 0.2029, 0.7982, 0.7818], ["O", 0.6573, 0.311, 0.9682], ["O", 0.3273, 0.9516, 0.7591], ["O", 0.886, 0.9924, 0.7663], ["O", 0.3366, 0.5929, 0.7179], ["Ga", 0.0256, 0.6754, 0.9457], ["Ga", 0.6345, 0.513, 0.7281], ["Ga", 0.9551, 0.8023, 0.6335], ["Ga", 0.0317, 0.0144, 0.8741], ["Ga", 0.2023, 0.106, 0.7015], ["O", 0.7974, 0.4825, 0.8562], ["Ga", 0.8891, 0.8921, 0.6942], ["O", 0.9802, 0.4957, 0.9638], ["O", 0.8094, 0.1692, 0.9636], ["O", 0.8454, 0.2403, 0.7593], ["Ga", 0.813, 0.335, 0.9441], ["O", 0.2688, 0.8206, 0.8191], ["O", 0.6514, 0.8271, 0.6137], ["Ga", 0.6795, 0.2944, 0.8422], ["O", 0.3353, 0.6657, 0.9656], ["O", 0.1707, 0.8413, 0.9674], ["O", 0.8317, 0.1754, 0.6119], ["Ga", 0.6796, 0.0502, 0.6966], ["O", 0.5269, 0.9046, 0.7191], ["O", 0.5012, 0.8528, 0.9159], ["O", 0.6874, 0.2202, 0.7087], ["O", 0.6636, 0.3286, 0.6105], ["Ga", 0.3489, 0.9147, 0.722], ["Ga", 0.7532, 0.2125, 0.7932], ["Ga", 0.527, 0.7361, 0.7308], ["O", 0.6694, 0.849, 0.9637], ["O", 0.4033, 0.8425, 0.6638], ["Ga", 0.3239, 0.9943, 0.9462], ["O", 0.9268, 0.1081, 0.8653], ["Ga", 0.8374, 0.4806, 0.8932], ["O", 0.0359, 0.8201, 0.784], ["O", 0.5163, 0.0069, 0.6131], ["O", 0.0642, 0.9919, 0.675], ["Ga", 0.5319, 0.8628, 0.6353], ["O", 0.5214, 0.4877, 0.9638], ["O", 0.7714, 0.8829, 0.8212], ["O", 0.2372, 0.2803, 0.6873], ["O", 0.7041, 0.4176, 0.9222], ["O", 0.1902, 0.7258, 0.9218], ["O", 0.9905, 0.994, 0.9667], ["Ga", 0.5199, 0.0014, 0.8893], ["Sr", 0.303, 0.988, 0.649], ["Ga", 0.9663, 0.1583, 0.7415], ["O", 0.6927, 0.4232, 0.7542], ["Ga", 0.7645, 0.0259, 0.8421], ["O", 0.0495, 0.858, 0.8571], ["Ga", 0.2911, 0.3933, 0.7181], ["O", 0.1803, 0.6262, 0.772], ["O", 0.347, 0.1801, 0.6141], ["Ga", 0.3181, 0.5142, 0.6313], ["Sr", 0.7065, 0.6908, 0.9293], ["O", 0.5865, 0.7324, 0.7662], ["O", 0.989, 0.9799, 0.6149], ["O", 0.1189, 0.093, 0.7378], ["O", 0.8381, 0.3504, 0.6588], ["Ga", 0.5235, 0.331, 0.9446], ["Ga", 0.6921, 0.186, 0.6336], ["O", 0.5556, 0.1989, 0.8713], ["Ga", 0.9119, 0.1951, 0.8993], ["O", 0.8018, 0.7851, 0.6626], ["Ga", 0.3371, 0.6862, 0.9276], ["O", 0.7203, 0.0911, 0.9103], ["O", 0.3496, 0.6792, 0.6121], ["Sr", 0.863, 0.6965, 0.8228], ["O", 0.3278, 0.533, 0.9105], ["O", 0.6339, 0.6739, 0.7097], ["O", 0.4048, 0.0949, 0.8201], ["O", 0.1839, 0.3305, 0.9641], ["O", 0.8027, 0.2114, 0.8311], ["O", 0.9041, 0.9158, 0.9043], ["Ga", 0.0382, 0.0256, 0.9312], ["O", 0.8224, 0.6543, 0.6123], ["Ga", 0.6834, 0.3481, 0.6783], ["Ga", 0.6362, 0.9817, 0.9437], ["Sr", 0.447, 0.2202, 0.7717], ["O", 0.1739, 0.9753, 0.9195], ["O", 0.0051, 0.6839, 0.6634], ["O", 0.1754, 0.347, 0.6138]]}, "definitions": "The barrier for holes is the channel's valence edge less the insulator's, and that for electrons is the insulator's conduction edge less the channel's. By our own rule, the glass's valence edge passes over one filled level for every 20 anions, which in oxides usually puts it 0.2 to 0.7 eV under the highest, and with nitrogen can put it further. Its conduction edge passes over up to as many empty levels that are spread over fewer than ten atoms.", "run_times": ["r²SCAN and HSE06 on the channel's crystal (8 atoms): 8 s on 16 vCPUs (Intel Xeon).", "melt, quench and vibrations of the glass with PET-MAD, 6 runs (120 atoms): 3,302 to 3,759 s each on 4 vCPUs (AMD EPYC).", "r²SCAN relaxation of the glass in the DFT code, 6 runs (120 atoms): 122 to 417 s each on 16 vCPUs (AMD EPYC, Intel Xeon).", "levels of the glass in the DFT code, once with HSE06 and twice with dielectric-dependent PBE0, 6 runs (120 atoms): 398 to 7,417 s each on 16 vCPUs (AMD EPYC, Intel Xeon).", "melt and quench of the insulator on the channel with PET-MAD, 10 runs (295 atoms): 1,034 to 2,156 s each on 16 vCPUs (AMD EPYC, Intel Xeon).", "r²SCAN relaxation of the stack in the DFT code, 10 runs (391 atoms): 227 to 566 s each on 16 vCPUs (AMD EPYC, Intel Xeon)."]}